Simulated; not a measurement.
{"formula": "Ti2VRu", "space_group": "P4/mmm", "property": "relaxed structure and formation energy", "method": {"name": "r²SCAN", "program": "dft", "known_error": "On magnetic metals in our tests, it missed measured formation enthalpies by 0.08 eV per atom and volumes by 2% on average. Its competing phases and elements may have used any of our builds. Put on one zero, their energies agreed within 0.13 meV per atom in nine of ten, but about one magnetic run in fifty ended in another state."}, "notes": ["A learned potential took the relaxation's first steps, and DFT finished it. No distortion of lower symmetry was looked for, except any that an order of spins or orbitals brings, so the crystal may be unstable against one.", "The hull is built from a list of measured and predicted phases of these elements, in the same method. Most of those were relaxed by a learned potential and then loosely by DFT, which in a few left the potential's cell as it was.", "In our tests the cohesive energies of 22 transition metals missed by 0.4 eV per atom on average, and a compound carries its elements' errors in proportion.", "The states at the Fermi level are averaged over about 0.1 eV.", "The formation energy is relative to ω-Ti (lower in r²SCAN than its usual form), bcc V and hcp Ru.", "r²SCAN can give a metal moments that are too large, or that the real one lacks, and can choose the wrong order."], "caution": "Some of these results are doubtful; see the notes after them.", "structure": {"cell": {"a": 4.401, "c": 3.116}, "sites": [["Ti", "2e", 0, 0.5, 0.5], ["V", "1a", 0, 0, 0], ["Ru", "1c", 0.5, 0.5, 0]], "relaxed_in": "r²SCAN", "before_relaxation": {"source": "a calculated one from the Alexandria database", "space_group": "P4/mmm", "cell": {"a": 4.399, "c": 3.08}, "sites": [["Ti", "2e", 0, 0.5, 0.5], ["V", "1a", 0, 0, 0], ["Ru", "1c", 0.5, 0.5, 0]]}}, "values": {"formation_energy_eV_per_atom": -0.447, "energy_above_hull_meV_per_atom": 0, "cohesive_energy_eV_per_atom": 5.53, "band_gap_eV": 0.0, "states_at_fermi_level_per_eV_per_atom": 0.59, "unenhanced_sommerfeld_coefficient_mJ_per_K2_per_mol_of_atoms": 1.38, "density_g_per_cm3": 6.82, "volume_Å3_per_atom": 15.09, "magnetic_order": "antiferromagnetic", "kind_of_order_is_decided_in_this_method": true, "net_moment_μB_per_formula_unit": 0.0, "dimensions_of_bonding": 3, "is_polar": false, "nearest_neighbours_Å": {"Ti–Ru": 2.7, "Ti–V": 2.7}, "neighbours": {"Ti": "4 V at 2.70 Å, 4 Ru at 2.70 Å and 6 Ti (4 at 3.11 and 2 at 3.12 Å)", "V": "8 Ti at 2.70 Å, 4 Ru at 3.11 Å and 2 V at 3.12 Å", "Ru": "8 Ti at 2.70 Å, 4 V at 3.11 Å and 2 Ru at 3.12 Å"}, "lowest_mixture_of_other_formulas": [{"formula": "Ti2V2Ru", "space_group": "I4/mmm", "share_of_atoms": 0.625, "formation_energy_eV_per_atom": -0.356, "structure_is_from": "Alexandria"}, {"formula": "Ti2Ru", "space_group": "Cmcm", "share_of_atoms": 0.375, "formation_energy_eV_per_atom": -0.573, "structure_is_from": "OQMD"}], "energy_above_that_mixture_meV_per_atom": -10}, "notes_on_the_results": {"notes": ["Another structure of this formula, one built by analogy with a form of Ti₂VOs, in space group Fm-3m, lies 6 meV per atom above the crystal.", "In its magnetic order, a distortion strains the crystal by up to 0.5%, which is averaged out in the structure that is given."]}, "run_times": {"relaxation_and_ground_state": ["The learned potential PET-OMat, first guess at the structure, which DFT may not use (4 atoms): 10 s on 4 vCPUs (AMD EPYC).", "r²SCAN single point, 12 runs: from 5 s (4 atoms, 144 k-points, spin-polarised) to 24 s (16 atoms, 128 k-points, spin-polarised, light settings) on 4 vCPUs (AMD EPYC), summing to 2.5 min.", "r²SCAN single point, 2 runs (spin-polarised): 11 s (16 atoms, 128 k-points, light settings) and 17 s (8 atoms, 720 k-points) on 16 vCPUs.", "r²SCAN relaxation (4 atoms, 576 k-points, spin-polarised, 5 steps): 10 s on 4 vCPUs (AMD EPYC).", "r²SCAN relaxation, 2 runs (spin-polarised): 8 s (8 atoms, 288 k-points, 5 steps) and 17 s (4 atoms, 3,388 k-points, 4 steps) on 16 vCPUs.", "r²SCAN single point with band energies (8 atoms, 720 k-points, bands at 283 k-points, spin-polarised): 18 s on 16 vCPUs (AMD EPYC).", "Together these used 30 vCPU-minutes."]}}